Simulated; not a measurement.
{"formula": "La3FeWO6S3", "space_group": "P6_3/m", "property": "electric field gradients and quadrupole couplings", "method": {"name": "r²SCAN", "program": "dft", "known_error": "In our tests on 74 crystals, none a known magnet or with a U, 83 quadrupole couplings lay typically 10% from the measured ones, but small ones can be far off, and in four salts with nearly degenerate d orbitals Fe's Mössbauer splittings were mostly 1.6 to 3 times too large."}, "notes": ["The gradients are for atoms at rest. Vzz is the tensor's principal value of largest size. A coupling is the size of eQVzz/h, for the isotope's tabulated quadrupole moment Q (Stone, IAEA, INDC(NDS)-0833, 2021).", "Spin–orbit coupling is left out, which can move the gradients at and beside W. In our tests it moved some heavy elements' by next to nothing, and Bi's in Bi₂Se₃ by over half.", "We haven't compared a gradient at W with measurement, so the known error doesn't cover it.", "The gradients are those of the magnetic state, whose order, uneven filling of the orbitals or slight distortion can give a site a gradient or an asymmetry that the structure's symmetry forbids. Where it makes a site's atoms differ, the largest is given. An NQR line leaves out the hyperfine field of that order, which would split it.", "The remaining notes are on the crystal's structure and ground state.", "r²SCAN can choose the wrong magnetic order, or give one to a crystal that really has none."], "caution": "Some of these results are doubtful; see the notes after them.", "values": {"sites": {"La": {"Vzz_1e21_V_per_m2": -4.21, "asymmetry": 0.42, "Vzz_axis": "at right angles to c", "isotope": "139La", "quadrupole_coupling_size_MHz": 21.0, "highest_NQR_line_MHz": 4.42}, "Fe": {"Vzz_1e21_V_per_m2": -0.186, "asymmetry": 0.0}, "W": {"Vzz_1e21_V_per_m2": -48.3, "asymmetry": 0.0}, "O": {"Vzz_1e21_V_per_m2": 3.73, "asymmetry": 0.87, "isotope": "17O", "quadrupole_coupling_size_MHz": 2.31, "highest_NQR_line_MHz": 0.624}, "S": {"Vzz_1e21_V_per_m2": -5.03, "asymmetry": 0.96, "isotope": "33S", "quadrupole_coupling_size_MHz": 8.44, "highest_NQR_line_MHz": 4.83}}}, "structure": {"cell": {"a": 9.465, "c": 5.545}, "sites": [["La", "6h", 0.4082, 0.089, 0.25], ["Fe", "2b", 0, 0, 0], ["W", "2c", "1/3", "2/3", 0.25], ["O", "12i", 0.1633, 0.5285, 0.0262], ["S", "6h", 0.045, 0.8171, 0.25]], "relaxed_in": "r²SCAN", "starting_structure": "a calculated one from the Open Quantum Materials Database"}, "ground_state": {"method": "r²SCAN", "program": "dft", "energy_above_hull_meV_per_atom": 0, "magnetic_order": "antiferromagnetic"}, "notes_on_the_results": {"notes": ["Where the asymmetry is near 1, Vzz's sign and axis say little.", "The remaining notes are on the crystal's structure and ground state.", "Without a U, the gap in r²SCAN of a compound with moments on an open d shell can be several times too narrow."]}, "run_times": {"this_property": ["r²SCAN single point with electric field gradients (28 atoms, 112 k-points, spin-polarised): 36 s on 16 vCPUs (AMD EPYC)."]}}